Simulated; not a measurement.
{"formula": "MgGa2O4", "space_group": "P4_122", "property": "surface energy and band edges", "of": {"face": "(1 1 0)", "termination": "half a plane of Ga, with MgGaO4 at 1.04 Å beneath it as cut"}, "method": {"name": "r²SCAN on a slab, with HSE06 for the band edges that are marked so", "program": "dft", "known_error": "In our tests on ten faces, ionisation energies were on average 0.4 eV off in HSE06 and 0.8 in r²SCAN, and up to 1.1 and 1.7 too low (MgO), and seven faces' affinities 0.3 and 0.4 eV off on average, and up to 0.9 and 1.2; the surface energy is untested."}, "notes": ["The band edges are the crystal's own, and leave out the face's states in the gap.", "The cut leaves half of one plane on each side, and a face that ends in a whole plane can have very different values.", "The cut breaks 11.7 Ga–O (1.86 to 2.01 Å) and 5.9 Mg–O (2.04 Å) bonds per nm², for the two new faces together.", "The slab is bare and stoichiometric. A learned potential (PET-OMat) chose its cut and starting positions, from which r²SCAN relaxed it, with its middle held. A reconstruction may have been missed.", "The remaining notes are on the crystal's structure and ground state.", "The gap in r²SCAN is typically 20 to 30% too narrow, by our tests."], "caution": "Some of these results are doubtful; see the notes after them.", "structure": {"cell": {"a": 5.849, "c": 8.264}, "sites": [["Mg", "4a", 0, 0.2448, 0], ["Ga", "4b", 0.5, 0.2427, 0], ["Ga", "4c", 0.2533, 0.2533, 0.375], ["O", "8d", 0.0106, 0.2579, 0.751], ["O", "8d", 0.258, 0.4865, 0.9899]], "relaxed_in": "r²SCAN", "starting_structure": "a calculated one from the Open Quantum Materials Database", "slab": {"atoms": 140, "thickness_A": 20.7, "surface_cell": {"a": 8.26, "b": 8.27, "gamma": 90.0}}}, "values": {"surface_energy_J_per_m2": 1.36, "ionisation_energy_eV": 6.61, "electron_affinity_eV": 2.93, "ionisation_energy_hse06_eV": 7.32, "electron_affinity_hse06_eV": 2.56, "gap_at_face_eV": 3.54, "empty_surface_states_below_conduction_bottom_eV": 0.14, "tensile_surface_stress_averaged_over_directions_N_per_m": 2.7, "outer_atoms_move_out_from_slab_middle_A": {"Ga": -1.21}}, "ground_state": {"method": "r²SCAN", "program": "dft", "energy_above_hull_meV_per_atom": 0, "magnetic_order": "none"}, "notes_on_the_results": {"notes": ["Relaxing forms new Ga–O bonds of 1.89 Å in place of severed ones.", "It moves Ga atoms by up to 1.9 Å, so the values are of a face that has rearranged, and may no longer end as it was cut.", "Another cut of this face gives 1.57 J/m²."]}, "run_times": {"this_property": ["The learned potential PET-OMat, first guess at the structure, which DFT may not use (28 atoms): 10 s on 4 vCPUs (AMD EPYC).", "The learned potential PET-OMat, screening and relaxations of candidate slabs, 4 runs: from 2.7 min (at most 128 atoms, 1 face) to 6.6 min (at most 128 atoms, 9 faces) on 16 vCPUs (AMD EPYC), summing to 16 min.", "r²SCAN relaxation in a fixed cell, 10 runs (cell with vacuum): from 22 s (56 atoms, 6 k-points, 4 steps) to 68 s (140 atoms, 4 k-points, 6 steps) on 16 vCPUs (AMD EPYC), summing to 7.9 min.", "r²SCAN single point, 16 runs: from 13 s (56 atoms, 6 k-points, cell with vacuum) to 95 s (168 atoms, 9 k-points, cell with vacuum) on 16 vCPUs (AMD EPYC), summing to 11 min.", "r²SCAN single point, 3 runs: from 17 s (28 atoms, 54 k-points) to 27 s (56 atoms, 3×3×3 k-mesh) on 4 vCPUs (AMD EPYC), summing to 67 s.", "r²SCAN single point with band energies, 5 runs (cell with vacuum): from 67 s (84 atoms, 12 k-points, bands at 22 k-points) to 3.9 min (168 atoms, 9 k-points, bands at 16 k-points) on 16 vCPUs (AMD EPYC), summing to 14 min.", "r²SCAN single point with band energies (28 atoms, 32 k-points, bands at 1 k-point): 15 s on 4 vCPUs (AMD EPYC).", "HSE06 single point, 6 runs: from 22 s (28 atoms, 32 k-points) to 3.8 min (112 atoms, 4 k-points, cell with vacuum) on 16 vCPUs (AMD EPYC), summing to 12 min.", "Together these used 16 vCPU-hours.", "These runs were for 5 cuts of its faces together."]}}